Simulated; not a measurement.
{"formula": "ScAg2Zn2", "space_group": "Cm", "property": "plasma frequency and Fermi velocity", "method": {"name": "r²SCAN", "program": "The DFT code and BoltzTraP2 26.3.1", "known_error": "In our tests on 28 metals, its plasma frequencies missed the measured ones by 13% in the median and were mostly too high, most of all in the magnets Fe and FeSn, at 1.7 and 2.6 times the measured."}, "notes": ["BoltzTraP2 interpolated the bands from 639 irreducible k-points. The sums over the Fermi surface are at 300 K, without spin–orbit coupling. The plasma frequency is Drude's, unscreened. All electrons are taken to have one mean free path λ, which isn't calculated. Correlations that make electrons heavier are left out."], "structure": {"cell": {"a": 7.933, "b": 4.588, "c": 5.285, "beta": 119.79}, "sites": [["Sc", "2a", 0, 0, 0], ["Ag", "2a", 0.212, 0, 0.6358], ["Ag", "2a", 0.4197, 0, 0.2604], ["Zn", "2a", 0.6027, 0, 0.8073], ["Zn", "2a", 0.789, 0, 0.3678]], "relaxed_in": "r²SCAN", "starting_structure": "a calculated one from the Alexandria database"}, "values": {"plasma_frequency_eV": 4.59, "rms_fermi_velocity_1e5_m_per_s": 6.78, "resistivity_times_mean_free_path_1e-16_ohm_m2": 16.6, "lowest_plasma_frequency_eV": 4.19, "highest_plasma_frequency_eV": 4.78, "resistivity_times_mean_free_path_along_best_axis_1e-16_ohm_m2": 15.1, "resistivity_times_mean_free_path_along_worst_axis_1e-16_ohm_m2": 20.7}, "ground_state": {"method": "r²SCAN", "program": "dft", "energy_above_hull_meV_per_atom": 67, "magnetic_order": "none"}, "notes_on_the_results": {"notes": ["The plasma frequency is 4.78 eV along a, 4.78 along b and 4.19 normal to the ab plane, with a root mean square of 4.59. On their own k-mesh, these sums have 0.29 states per eV and atom at the Fermi level.", "The resistivity times λ is 15.1 × 10⁻¹⁶ Ω m² along b, 15.1 along a and 20.7 normal to the ab plane, with a harmonic mean of 16.6.", "The remaining notes are on the crystal's structure and ground state.", "The crystal's structure is within 0.1 Å of space group R3m."]}, "run_times": {"this_property": ["r²SCAN single point with band energies, 2 runs (5 atoms, 480 k-points): 26 s (bands at 251 k-points) and 37 s (bands at 320 k-points) on 4 vCPUs (AMD EPYC).", "r²SCAN single point with band energies (5 atoms, 480 k-points, bands at 639 k-points): 9 s on 16 vCPUs (AMD EPYC).", "BoltzTraP2, band interpolation and Boltzmann transport, 2 runs (5 atoms): 6 s (3 bands, 251 irreducible k-points) and 8 s (4 bands, 639 irreducible k-points) on 4 vCPUs (AMD EPYC).", "Together these used 7.5 vCPU-minutes."]}}